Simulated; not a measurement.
{"formula": "Ba3PdZn3", "space_group": "C2/m", "property": "plasma frequency and Fermi velocity", "method": {"name": "r²SCAN", "program": "The DFT code and BoltzTraP2 26.3.1", "known_error": "In our tests on 28 metals, its plasma frequencies missed the measured ones by 13% in the median and were mostly too high, most of all in the magnets Fe and FeSn, at 1.7 and 2.6 times the measured."}, "notes": ["BoltzTraP2 interpolated the bands from 1009 irreducible k-points. The sums over the Fermi surface are at 300 K, without spin–orbit coupling. The plasma frequency is Drude's, unscreened. All electrons are taken to have one mean free path λ, which isn't calculated. Correlations that make electrons heavier are left out."], "structure": {"cell": {"a": 12.022, "b": 4.519, "c": 16.664, "beta": 107.68}, "sites": [["Ba", "4i", 0.018, 0, 0.3937], ["Ba", "4i", 0.106, 0, 0.9202], ["Ba", "4i", 0.246, 0, 0.2416], ["Pd", "4i", 0.2779, 0, 0.6128], ["Zn", "4i", 0.308, 0, 0.4621], ["Zn", "4i", 0.4054, 0, 0.919], ["Zn", "4i", 0.4511, 0, 0.7591]], "relaxed_in": "r²SCAN", "starting_structure": "a calculated one from the Alexandria database"}, "values": {"plasma_frequency_eV": 2.3, "rms_fermi_velocity_1e5_m_per_s": 3.15, "resistivity_times_mean_free_path_1e-16_ohm_m2": 31.9, "lowest_plasma_frequency_eV": 1.89, "highest_plasma_frequency_eV": 2.77, "resistivity_times_mean_free_path_along_best_axis_1e-16_ohm_m2": 23.1, "resistivity_times_mean_free_path_along_worst_axis_1e-16_ohm_m2": 42.7}, "ground_state": {"method": "r²SCAN", "program": "dft", "energy_above_hull_meV_per_atom": 38, "magnetic_order": "none"}, "notes_on_the_results": {"notes": ["The plasma frequency is 2.77 eV along b, 2.13 at 4° from c and 1.89 at 4° from the normal to the bc plane, with a root mean square of 2.30. On their own k-mesh, these sums have 0.63 states per eV and atom at the Fermi level.", "The resistivity times λ is 23.1 × 10⁻¹⁶ Ω m² along b, 36.7 along c and 42.7 normal to the bc plane, with a harmonic mean of 31.9."]}, "run_times": {"this_property": ["r²SCAN single point with band energies, 7 runs (14 atoms, 120 k-points): from 18 s (bands at 58 k-points) to 79 s (bands at 1,009 k-points) on 16 vCPUs (AMD EPYC), summing to 4.7 min.", "BoltzTraP2, band interpolation and Boltzmann transport, 4 runs (14 atoms): from 2 s (9 bands, 58 irreducible k-points) to 6 s (10 bands, 1,009 irreducible k-points) on 4 vCPUs (AMD EPYC), summing to 13 s.", "Together these used 77 vCPU-minutes."]}}